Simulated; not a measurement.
{"formula": "VCoIrGa", "space_group": "F-43m", "property": "relaxed structure and formation energy", "method": {"name": "r²SCAN", "program": "dft", "known_error": "On magnetic metals in our tests, it missed measured formation enthalpies by 0.08 eV per atom and volumes by 2% on average. Its competing phases and elements may have used any of our builds. Put on one zero, their energies agreed within 0.13 meV per atom in nine of ten, but about one magnetic run in fifty ended in another state."}, "notes": ["A learned potential took the relaxation's first steps, and DFT finished it. No distortion of lower symmetry was looked for, except any that an order of spins or orbitals brings, so the crystal may be unstable against one.", "The values with spin–orbit coupling rest on a further run, with no atom moved and the spins started along c. All the others leave it out.", "The hull is built from a list of measured and predicted phases of these elements, in the same method. Most of those were relaxed by a learned potential and then loosely by DFT, which in a few left the potential's cell as it was.", "In our tests the cohesive energies of 22 transition metals missed by 0.4 eV per atom on average, and a compound carries its elements' errors in proportion.", "The states at the Fermi level are averaged over about 0.1 eV.", "Our list of phases has no other structure of this formula, so none was compared.", "r²SCAN puts the magnetic metals Cr, Fe and Co too low in energy beside many of their compounds, so one that has been made can seem unstable, most of all where that element is among its competing phases. In our tests, the formation energies of CoSb, Co₂P, Zr₂Co, HfCo₂, FeGe, FeSi and Cr₃Si lay about 0.1 to 0.2 eV per atom above measured ones, but those of Pt's alloys with Cr or Fe (CrPt₃, FePt, FePt₃ and Fe₃Pt) lay about as far below.", "r²SCAN can give a metal moments that are too large, or that the real one lacks, and can choose the wrong order."], "structure": {"cell": {"a": 5.931}, "sites": [["V", "4a", 0, 0, 0], ["Co", "4c", 0.25, 0.25, 0.25], ["Ir", "4d", 0.75, 0.75, 0.75], ["Ga", "4b", 0.5, 0.5, 0.5]], "relaxed_in": "r²SCAN", "before_relaxation": {"source": "a calculated one from the Open Quantum Materials Database", "space_group": "F-43m", "cell": {"a": 5.948}, "sites": [["V", "4a", 0, 0, 0], ["Co", "4c", 0.25, 0.25, 0.25], ["Ir", "4d", 0.75, 0.75, 0.75], ["Ga", "4b", 0.5, 0.5, 0.5]]}}, "values": {"formation_energy_eV_per_atom": -0.477, "energy_above_hull_meV_per_atom": 0, "cohesive_energy_eV_per_atom": 5.32, "band_gap_eV": 0.0, "states_at_fermi_level_per_eV_per_atom": 0.15, "unenhanced_sommerfeld_coefficient_mJ_per_K2_per_mol_of_atoms": 0.36, "density_g_per_cm3": 11.84, "volume_Å3_per_atom": 13.04, "magnetic_order": "ferromagnetic", "kind_of_order_is_decided_in_this_method": true, "net_moment_μB_per_formula_unit": 2.0, "formation_energy_with_spin_orbit_eV_per_atom": -0.471, "band_gap_with_spin_orbit_eV": 0.0, "states_at_fermi_level_with_spin_orbit_per_eV_per_atom": 0.16, "dimensions_of_bonding": 3, "is_polar": false, "nearest_neighbours_Å": {"Co–Ga": 2.57, "V–Co": 2.57, "V–Ir": 2.57}, "neighbours": {"V": "4 Co at 2.57 Å, 4 Ir at 2.57 Å and 6 Ga at 2.97 Å", "Co": "4 V at 2.57 Å, 4 Ga at 2.57 Å and 6 Ir at 2.97 Å", "Ir": "4 V at 2.57 Å, 4 Ga at 2.57 Å and 6 Co at 2.97 Å", "Ga": "4 Co at 2.57 Å, 4 Ir at 2.57 Å and 6 V at 2.97 Å"}, "lowest_mixture_of_other_formulas": [{"formula": "Co2VGa", "space_group": "Fm-3m", "share_of_atoms": 0.5, "formation_energy_eV_per_atom": -0.318, "structure_is_from": "the Materials Project"}, {"formula": "Ir3Ga5", "space_group": "P-4n2", "share_of_atoms": 0.2, "formation_energy_eV_per_atom": -0.517, "structure_is_from": "the Materials Project"}, {"formula": "VIr", "space_group": "Cmmm", "share_of_atoms": 0.2, "formation_energy_eV_per_atom": -0.605, "structure_is_from": "the Materials Project"}, {"formula": "VIr3", "space_group": "P6_3/mmc", "share_of_atoms": 0.1, "formation_energy_eV_per_atom": -0.554, "structure_is_from": "the Materials Project"}], "energy_above_that_mixture_meV_per_atom": -38}, "notes_on_the_results": {"notes": ["The formation energy is relative to bcc V, ferromagnetic fcc Co (lower in r²SCAN than its usual form), fcc Ir and α-Ga.", "The VIr₃ in the mixture lies 19 meV per atom below a measured form, which is in space group Pm-3m (COD 1538096).", "It has no gap, as the valence and conduction bands overlap, by at least 0.21 eV.", "With spin–orbit coupling it has no gap, as the valence and conduction bands, of both spins together, overlap by at least 0.22 eV. Without it there is none, as they overlap by at least 0.21 eV. The two overlaps come from different k-points, so a change in them needn't all be the coupling's."]}, "run_times": {"relaxation_and_ground_state": ["The learned potential PET-OMat, first guess at the structure, which DFT may not use (4 atoms): 15 s on 4 vCPUs (AMD EPYC).", "r²SCAN single point, 10 runs: from 6 s (4 atoms, 9×9×9 k-mesh, light settings) to 60 s (16 atoms, 216 k-points, spin-polarised, light settings) on 4 vCPUs (Intel Xeon), summing to 3.9 min.", "r²SCAN single point (16 atoms, 256 k-points, spin-polarised, light settings): 13 s on 16 vCPUs (Intel Xeon).", "r²SCAN relaxation (4 atoms, 9×9×9 k-mesh, spin-polarised, 4 steps): 20 s on 4 vCPUs (Intel Xeon).", "r²SCAN relaxation, 2 runs (spin-polarised, 4 steps): 17 s (4 atoms, 16×16×16 k-mesh) and 26 s (8 atoms, 810 k-points) on 16 vCPUs (Intel Xeon).", "r²SCAN single point with band energies, 3 runs (4 atoms, 16×16×16 k-mesh, spin-polarised): from 32 s (bands at 2 k-points) to 45 s (bands at 6 k-points) on 4 vCPUs (Intel Xeon), summing to 1.9 min.", "r²SCAN single point with band energies (4 atoms, 16×16×16 k-mesh, bands at 413 k-points, spin-polarised): 15 s on 16 vCPUs (Intel Xeon).", "r²SCAN single point with density of states (4 atoms, 14×14×14 k-mesh, spin-polarised): 35 s on 4 vCPUs (Intel Xeon).", "r²SCAN+SOC single point with density of states (4 atoms, 14×14×14 k-mesh): 80 s on 16 vCPUs (Intel Xeon).", "r²SCAN+SOC single point with band energies (4 atoms, 14×14×14 k-mesh, bands at 13 k-points): 2.4 min on 4 vCPUs (Intel Xeon).", "Together these used 77 vCPU-minutes."]}}